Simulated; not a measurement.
{"formula": "Co3Mn3Nb2O16", "space_group": "P1", "property": "effective masses", "method": {"name": "r²SCAN+U without spin–orbit coupling or phonons, as the bare bands' conductivity masses, averaged over each edge's carriers at 300 K", "program": "The DFT code and BoltzTraP2 26.3.1"}, "notes": ["A carrier's mass is the harmonic mean over directions.", "The distance to the next band is the least at one k-point, among the states within 0.1 eV of the edge.", "A density-of-states mass is that of one band with both spins which would hold as many carriers.", "The moments are held in their order, which a real crystal may have lost at 300 K. Another order, even of nearly the same energy, can halve or double a heavy mass.", "These masses can depend strongly on the U, and with the same U two codes differed by a quarter in one of our tests. Real carriers in such a crystal may hop as small polarons, which are left out.", "Coordinates of k are in the reciprocal axes of the conventional cell.", "The remaining notes are on the crystal's structure and ground state.", "In our tests on oxides, the gap in r²SCAN with a U missed measured ones by 0.5 eV on average, and was about as often too wide as too narrow.", "r²SCAN+U can choose the wrong magnetic order, or give one to a crystal that really has none.", "With a U, an order of the d orbitals can distort a crystal far more than it really does."], "caution": "Some of these results are doubtful; see the notes after them.", "values": {"electron_mass_mₑ": 7.1, "electron_masses_by_direction_mₑ": {"at 18° from the normal to the bc plane": 4.1, "at 18° from b": 6.5, "normal to the ab plane": 38}, "electron_density_of_states_mass_mₑ": 5.2, "effective_density_of_conduction_states_at_300_K_per_cm3": 3e+20, "conduction_bottom_at": "zone-boundary point k = (0, 0.5, 0)", "distance_to_the_next_conduction_band_of_its_spin_eV": 0.03, "distance_to_the_conduction_bottom_of_the_other_spin_eV": 0.08, "hole_mass_mₑ": 6.6, "hole_masses_by_direction_mₑ": {"at 16° from a": 5.5, "at 6° from the normal to the ac plane": 5.8, "at 17° from the normal to the ab plane": 9.8}, "hole_density_of_states_mass_mₑ": 4.9, "effective_density_of_valence_states_at_300_K_per_cm3": 2.7e+20, "valence_top_at": "near k = (0.33, 0.64, 0.08)", "distance_to_the_next_valence_band_of_its_spin_eV": 0.03, "distance_to_the_valence_top_of_the_other_spin_eV": 0.1}, "structure": {"cell": {"a": 5.658, "b": 5.675, "c": 9.158, "alpha": 89.05, "beta": 89.3, "gamma": 60.11}, "sites": [["Co", "1a", 0, 0, 0], ["Co", "1a", 0.1606, 0.668, 0.4981], ["Co", "1a", 0.6552, 0.1737, 0.4995], ["Mn", "1a", 0, 0.4955, 0.9966], ["Mn", "1a", 0.4936, 0, 0.9957], ["Mn", "1a", 0.6556, 0.6681, 0.4964], ["Nb", "1a", 0.1541, 0.1592, 0.715], ["Nb", "1a", 0.4972, 0.4863, 0.2168], ["O", "1a", 0.1615, 0.6651, 0.1125], ["O", "1a", 0.1654, 0.1656, 0.1037], ["O", "1a", 0.314, 0.3162, 0.8792], ["O", "1a", 0.3152, 0.8708, 0.8795], ["O", "1a", 0.3384, 0.3599, 0.3827], ["O", "1a", 0.3399, 0.8027, 0.3809], ["O", "1a", 0.4847, 0.5042, 0.6019], ["O", "1a", 0.4929, 0.9994, 0.6123], ["O", "1a", 0.6633, 0.6675, 0.1131], ["O", "1a", 0.665, 0.1574, 0.1136], ["O", "1a", 0.7882, 0.3608, 0.3797], ["O", "1a", 0.8284, 0.838, 0.4001], ["O", "1a", 0.8318, 0.8336, 0.8982], ["O", "1a", 0.8669, 0.3193, 0.8805], ["O", "1a", 0.9883, 0.9972, 0.6116], ["O", "1a", 0.9888, 0.5055, 0.6119]], "relaxed_in": "r²SCAN+U (U = 2.3 eV on Co and 1.7 eV on Mn)", "starting_structure": "a calculated one from the Materials Project"}, "ground_state": {"method": "r²SCAN+U", "program": "dft", "energy_above_hull_meV_per_atom": 95, "magnetic_order": "ferromagnetic", "kind_of_order_is_decided_in_this_method": false}, "notes_on_the_results": {"notes": ["HSE06 puts the conduction bottom at Γ, so the electrons' masses may differ from these.", "The gap of these bands, 1.49 eV, is well under HSE06's, 2.57, but HSE06 can overstate the gaps of such compounds, so either may be the nearer.", "The remaining notes are on the crystal's structure and ground state.", "The crystal's relaxation began in space group Cm with 24 atoms in the primitive cell, and didn't keep that symmetry.", "The magnetic order is undecided, since the lowest states are too close to rank with confidence."], "on_the_method": {"known_error": "We have no test on magnets or on bands as narrow as its electrons' and holes', whose masses depend strongly on the functional and the U, and whose real carriers often hop as small polarons."}}, "run_times": {"this_property": ["r²SCAN+U single point with band energies, 6 runs (24 atoms, 168 k-points, spin-polarised): from 58 s (bands at 1 k-point) to 3.2 min (bands at 320 k-points) on 16 vCPUs (AMD EPYC), summing to 13 min.", "BoltzTraP2, band interpolation and Boltzmann transport (24 atoms, 13 bands, 516 irreducible k-points): 13 s on 4 vCPUs (AMD EPYC).", "Together these used 3.5 vCPU-hours."]}}